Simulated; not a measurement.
{"formula": "Na3Tl3FeO8", "space_group": "C2/m", "property": "magnetic ground state among collinear orders", "method": {"name": "r²SCAN", "program": "dft", "known_error": "On insulators without a U in our tests, it told rightly whether a magnet has a net moment or is an antiferromagnet in 124 of 135, missed measured ordered moments by 0.4 μB on average, and gave an order to 9 of 22 that really have none. Its competing phases and elements may have used any of our builds. Put on one zero, their energies agreed within 0.13 meV per atom in nine of ten, but about one magnetic run in fifty ended in another state."}, "notes": ["The moments are spins alone, and a site's is that within a sphere whose radius is about 0.4 of its atom's shortest bond.", "A label such as O1 counts that element's sites, in the structure's order.", "The values with spin–orbit coupling rest on a further run, with no atom moved and the spins started along c. All the others leave it out."], "caution": "Some of these results are doubtful; see the notes after them.", "structure": {"cell": {"a": 11.532, "b": 6.506, "c": 6.606, "beta": 124.2}, "sites": [["Na", "2a", 0, 0, 0], ["Na", "4e", 0.25, 0.25, 0], ["Tl", "2d", 0, 0.5, 0.5], ["Tl", "4f", 0.25, 0.25, 0.5], ["Fe", "2c", 0, 0, 0.5], ["O", "4i", 0.2352, 0, 0.7102], ["O", "4i", 0.2646, 0, 0.2743], ["O", "8j", 0.0008, 0.2041, 0.3024]], "relaxed_in": "r²SCAN", "starting_structure": "a calculated one from the Alexandria database"}, "values": {"magnetic_order": "antiferromagnetic", "kind_of_order_is_decided_in_this_method": false, "net_moment_μB_per_formula_unit": 0.0, "site_moments_μB": {"Fe": [3.1, -3.1], "O1": [0.11, -0.11], "O2": [0.05, -0.05], "O3": [0.04, -0.04]}, "with_spin_orbit": {"sizes_of_spin_moments_μB": {"Fe": 3.1}}, "without_it_on_the_same_k_points": {"sizes_of_spin_moments_μB": {"Fe": 3.1}}, "list_of_orders": [{"order": "the ground state's order (spins opposed in none of the Fe–Fe pairs at 6.51 Å and 1/3 at 6.62 Å)", "energy_meV_per_magnetic_atom": -0.4}, {"order": "parallel spins", "energy_meV_per_magnetic_atom": 0}, {"order": "spins opposed in none of the Fe–Fe pairs at 6.51 Å and 2/3 at 6.62 Å", "energy_meV_per_magnetic_atom": 0.4}, {"order": "spins opposed in none of the Fe–Fe pairs at 6.51 Å and all at 6.62 Å", "energy_meV_per_magnetic_atom": 0.5}, {"order": "spins opposed in all of the Fe–Fe pairs at 6.51 Å and 2/3 at 6.62 Å", "energy_meV_per_magnetic_atom": 3.2}]}, "ground_state": {"method": "r²SCAN", "program": "dft", "energy_above_hull_meV_per_atom": 47}, "notes_on_the_results": {"notes": ["By their coarse meshes of k-points, the list's energies can be several meV off.", "The magnetic order is undecided, since the lowest states are too close to rank with confidence. One of them has a net moment of 4.0 μB per formula unit, and the values are for another. Spins are parallel out to 6.51 Å, and opposed in 1/3 of the Fe–Fe pairs at 6.62 Å and in all at 6.68 Å. The spins form alternating (001) layers, 5.5 Å apart. With its spins parallel, the net moment is 4.00 μB per formula unit, which counts the spin outside the spheres too.", "This is the lowest state found from eight collinear starts. The list's distances and energies, per Fe, are from rougher runs with fewer k-points, on the structure relaxed from parallel spins. With the full k-points, and relaxed only where that promised a gain, this state lies 0.4 meV per Fe below parallel spins. Relaxing this order promised next to no gain, so its structure is the one to which the parallel start relaxed. The gap depends on the order: in r²SCAN and on the same k-points, another state, with a net moment of 4.0 μB per formula unit, has a gap that is 0.10 eV narrower. In the rougher runs, an opposed order at +0.4 meV per Fe has a gap in r²SCAN that is 0.30 eV wider than parallel spins'. The list leaves out further states, from +3.2 up.", "Without a U, the gap in r²SCAN of a compound with moments on an open d shell can be several times too narrow."]}}